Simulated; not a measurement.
{"material": "amorphous Hf₇₉Ti₁₂Zr₉ oxide", "family": "amorphous high-κ oxides", "design": {"base": "Hf", "second": "Zr", "second_percent": 9, "third": "Ti", "third_percent": 12, "fourth": null, "fourth_percent": 0, "nitrogen": 0}, "nominal_atomic_percent": {"Hf": 26.33, "O": 66.67, "Ti": 4.0, "Zr": 3.0}, "method": "The learned potential PET-MAD-S 1.6 cooled 6 melts of about 100 atoms (starting temperature 3900 to 4500 K) at 87 to 270 K/ps, with its pressure corrected to DFT's, to 45% of their starting temperature, and then to 300 K in a few ps. r²SCAN+rVV10 then relaxed each glass's atoms and volume at 0 K. Springs kept the hot anions from pairing. So fast a quench leaves more disorder than a real glass has, and the composition may really crystallise or unmix. VASP then calculated the cells in r²SCAN+rVV10 at one k-point, without spin. A cell counts as relaxed if no force is over 0.15 eV/Å. A learned potential proposes how the ions follow a strain or a field, and directions in which it slides are pinned. That can leave one cell's modulus a fifth too high. The moduli are Voigt's averages, an upper bound. Neighbours are counted within 1.32 times the cation's usual distance to its three nearest anions, and their means are over the cations. The mean bond length averages each kind of bond's median. The formation energy is from the elements' crystals and molecules, whose runs had their own cutoff and k-meshes, with no correction. The electrons' responses are plain r²SCAN's. The spectrum is of independent electrons on a finer mesh, with the empty bands raised by HSE06's shift. Tauc's line is fitted where α is 30,000 to 200,000 per cm, and no gap is given where it ends well below the cells' lowest transitions. The index is at 633 nm, from ε∞ in a finite field, with that spectrum's dispersion.", "check_against_measurements": {"summary": "Against measurements on dense films and bulk glasses of oxides and oxynitrides, this method's mean error, and its root-mean-square error in a change, were: density 1% low and 5% (45 cases); Young's modulus 18% low and 21% (29 cases); index 1% high and 3% (34 cases); dielectric constant κ 3% low and 37% (76 cases); Tauc gap 13% low and 23% (31 cases, and 1 with no value). Over amorphous materials of all sorts, they were 1% high and 2% for 50 bond lengths, and 1% high and 13% for 53 coordination numbers. No formation energy or thermal conductivity was compared.", "properties": {"density": {"bar": "met", "least_change_taken_as_resolved": "12%"}, "Young's modulus": {"bar": "missed, with an error in a change of 21% (23% among films), against a bar of 11% and 64% for predicting no change", "least_change_taken_as_resolved": "26%"}, "refractive index": {"bar": "missed, with an error in a change of 4.1% among films, against a bar of 3.5% and 19% for predicting no change", "least_change_taken_as_resolved": "7%"}, "dielectric constant κ": {"bar": "missed, with an error in a change of 37% (45% among films), against a bar of 15% and 90% for predicting no change", "least_change_taken_as_resolved": "57%"}, "Tauc gap": {"bar": "missed, with an error in a change of 23%, against a bar of 9% and 39% for predicting no change", "least_change_taken_as_resolved": "26%"}, "mean bond length": {"bar": "missed, with an error in a change of 2.7% among films, against a bar of 2% and 22% for predicting no change", "least_change_taken_as_resolved": "4%"}, "mean coordination number": {"bar": "missed, with an error in a change of 13% (15% among films), against a bar of 10% and 69% for predicting no change", "least_change_taken_as_resolved": "17%"}}}, "density_g_per_cm3": {"mean": 8.632, "standard_error": 0.049, "cells": 6}, "youngs_modulus_gpa": {"mean": 152.156, "standard_error": 4.87, "cells": 5}, "refractive_index": {"mean": 2.162, "standard_error": 0.011, "cells": 4}, "static_dielectric_constant": {"mean": 23.508, "standard_error": 0.937, "cells": 4}, "tauc_gap_ev": {"mean": 4.363, "standard_error": 0.053, "cells": 4}, "mean_coordination": {"mean": 6.372, "standard_error": 0.051, "cells": 6}, "mean_bond_length_angstrom": {"mean": 2.092, "standard_error": 0.003, "cells": 6}, "formation_energy_ev_per_atom": {"mean": -3.671, "standard_error": 0.004, "cells": 6}, "reuss_lower_bound_on_youngs_modulus_gpa": 134.999, "neighbours": {"Hf": {"O": {"number": 6.503, "median_distance_angstrom": 2.109}}, "O": {"Hf": {"number": 2.565, "median_distance_angstrom": 2.109}, "Ti": {"number": 0.334, "median_distance_angstrom": 1.926}, "Zr": {"number": 0.286, "median_distance_angstrom": 2.133}}, "Ti": {"O": {"number": 5.542, "median_distance_angstrom": 1.926}}, "Zr": {"O": {"number": 6.333, "median_distance_angstrom": 2.133}}}, "spectrum": {"note": "Near and below the gap it includes the defect states that so fast a quench leaves.", "photon_energy_ev": [3.4, 3.9, 4.4, 4.9, 5.4, 5.9, 6.4, 6.9, 7.4], "epsilon_2": [0.0, 0.0, 0.013, 0.183, 0.776, 1.433, 2.041, 3.166, 4.464]}, "notes_on_the_results": {"remarks": ["1 of the 6 melts showed Bragg peaks at first, and ended amorphous only when cooled again, faster.", "Cell 4 gave no elastic constants. They came out unstable, which this method's noise can cause.", "HSE06's highest filled and lowest empty levels at Γ, which may be a defect's, lie 4.43, 4.41, 4.25, 4.46 eV apart in the cells. It puts the six levels on each side of the gap 1.23 eV further apart, on average, than r²SCAN does.", "Tauc's line is fitted to the cells' mean r²SCAN spectrum of independent electrons, raised by that much, where α is 30,000 to 200,000 cm⁻¹. α first reaches 10,000 cm⁻¹ at 4.75 eV and 100,000 cm⁻¹ at 5.55 eV.", "The cells' own indices are 2.167, 2.187, 2.159, 2.135, and those cells' mean density is 8.656 g/cm³."]}, "run_times": ["melt and quench on the learned potential PET-MAD-S 1.6 (with VASP's single points, to correct its pressure), 6 runs (99 to 102 atoms): 3,464 to 5,267 s each on 4 vCPUs (AMD EPYC, Intel Xeon).", "r²SCAN+rVV10 relaxation in VASP, 6 runs (99 to 102 atoms): 339 to 4,002 s each on 16 vCPUs (AMD EPYC, Intel Xeon).", "r²SCAN response to a field in VASP, 4 runs (99 atoms): 981 to 1,958 s each on 16 vCPUs (AMD EPYC, Intel Xeon).", "r²SCAN+rVV10 force constants in VASP, 4 runs (99 atoms): 556 to 993 s each on 16 vCPUs (AMD EPYC, Intel Xeon).", "r²SCAN+rVV10 elastic constants in VASP, 5 runs (99 to 102 atoms): 980 to 2,134 s each on 16 vCPUs (AMD EPYC, Intel Xeon).", "HSE06 levels in VASP, 4 runs (99 atoms): 174 to 336 s each on 16 vCPUs (AMD EPYC).", "r²SCAN optical spectrum in VASP, 4 runs (99 atoms): 837 to 1,079 s each on 16 vCPUs (AMD EPYC).", "r²SCAN+rVV10 elastic constants in VASP, with no result: 1,467 s on 16 vCPUs (AMD EPYC)."]}